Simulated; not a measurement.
{"formula": "PdPtAl2", "space_group": "P2_1", "property": "orbital make-up of the electronic states", "method": {"name": "r²SCAN, with Löwdin's projections of the states", "program": "our DFT code", "known_error": "In our tests on 61 crystals, our DFT code and VASP agreed within 0.05 eV on a centre and 1 point on a share nine times in ten, but another choice of orbitals often changes a share by 10 to 60% of itself, and typically moves a centre by 0.1 eV, or by 0.3 for an early metal's d and 0.7 for a metal's p."}, "notes": ["Our DFT code projects the states on free atoms' orbitals, made orthogonal by Löwdin's method, and our own script averages over energy, so counts and shares are approximate.", "A shell's centre is the mean energy of the middle 80% of its filled states, over all its element's atoms, and its marks are the means around their 10% and 90% points. Its count includes its share of the bonds, so a formally empty shell has one too.", "Energies are from the Fermi level, and states are counted down to −12 eV, or −17 for Al 3p. A shell may have gaps between its marks, so its centre is a mean and needn't be a level. Weight in a distant band can pull a mark far out, and the centre too.", "Densities of states are of both spins, and are converged to about 5%, except beside narrow peaks and in dips. Those at the Fermi level are averaged over about 0.1 eV, so beside a steep edge they take in its tail.", "The rest of the states lies in shells that aren't named, such as most elements' outer s, or in no orbital, as between the atoms. Most metals' empty p shells aren't projected on, so their neighbours' counts and shares take in part of that weight.", "These states are calculated without spin–orbit coupling, which would split Pt 5d."], "values": {"filled_shells": {"Pd 4d": {"electrons_per_atom": 9.3, "centre_eV": -3.79, "lower_mark_eV": -5.8, "upper_mark_eV": -2.1}, "Pt 5d": {"electrons_per_atom": 9.0, "centre_eV": -4.05, "lower_mark_eV": -6.2, "upper_mark_eV": -2.0}, "Al 3p": {"electrons_per_atom": 2.2, "centre_eV": -4.27, "lower_mark_eV": -8.2, "upper_mark_eV": -0.6}}, "states_at_the_fermi_level_per_eV_per_atom": 0.2, "mean_states_per_eV_per_atom_in_ranges_from_the_fermi_level": {"−1.5 to 0 eV": 0.37, "−0.3 to 0 eV": 0.33, "0 to 0.3 eV": 0.11, "0 to 1.5 eV": 0.18}, "shares_at_the_fermi_level_percent": {"Al 3p": 49, "Pt 5d": 19, "Pd 4d": 14, "the rest": 19}, "states_at_the_fermi_level_per_eV_per_atom_of_its_element": {"Pd 4d": 0.11, "Pt 5d": 0.15, "Al 3p": 0.19}}, "structure": {"cell": {"a": 4.871, "b": 4.868, "c": 4.87, "beta": 90.5}, "sites": [["Pd", "2a", 0.0977, 0, 0.1489], ["Pt", "2a", 0.3972, 0.1992, 0.6521], ["Al", "2a", 0.096, 0.5073, 0.3444], ["Al", "2a", 0.407, 0.6951, 0.8447]], "relaxed_in": "r²SCAN", "starting_structure": "a calculated one from the Open Quantum Materials Database"}, "ground_state": {"method": "r²SCAN", "program": "our DFT code", "energy_above_hull_meV_per_atom": 0, "magnetic_order": "none"}, "notes_on_the_results": {"notes": ["Within 1.5 eV of the Fermi level the density of states, per eV and atom and averaged over about 0.1 eV, is highest (0.42) at −0.55 eV. Within 1.5 eV of the Fermi level it is lowest (0.079) at +0.35 eV."]}, "run_times": {"this_property": ["Our DFT code, r²SCAN single point with density of states (8 atoms, 7×7×7 k-mesh, 14×14×14 k-mesh for the density of states): 40 s on 16 vCPUs (AMD EPYC)."]}}